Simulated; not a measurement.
{"formula": "Sr3Ni3Si7", "space_group": "Amm2", "property": "electric field gradients and quadrupole couplings", "method": {"name": "r²SCAN", "program": "our DFT code", "known_error": "In our tests on 74 crystals, 83 quadrupole couplings of various elements lay typically 10% from the measured ones, and within 25% four times in five, though small ones can be far off."}, "notes": ["The gradients are for atoms at rest. Vzz is the tensor's principal value of largest size. A coupling is the size of eQVzz/h, for the isotope's tabulated quadrupole moment Q (Stone, IAEA, INDC(NDS)-0833, 2021). A site's number counts its element's sites in the structure's order."], "caution": "Some of these results are doubtful; see the notes after them.", "values": {"sites": {"Sr1": {"Vzz_1e21_V_per_m2": 2.11, "asymmetry": 0.76, "isotope": "87Sr", "quadrupole_coupling_size_MHz": 15.5, "highest_NQR_line_MHz": 2.47}, "Sr2": {"Vzz_1e21_V_per_m2": 2.01, "asymmetry": 0.55, "isotope": "87Sr", "quadrupole_coupling_size_MHz": 14.8, "highest_NQR_line_MHz": 2.41}, "Sr3": {"Vzz_1e21_V_per_m2": 2.78, "asymmetry": 0.31, "isotope": "87Sr", "quadrupole_coupling_size_MHz": 20.5, "highest_NQR_line_MHz": 3.39}, "Ni1": {"Vzz_1e21_V_per_m2": 2.3, "asymmetry": 0.73, "Vzz_axis": "along a", "isotope": "61Ni", "quadrupole_coupling_size_MHz": 9.01, "highest_NQR_line_MHz": 4.88}, "Ni2": {"Vzz_1e21_V_per_m2": -2.24, "asymmetry": 0.77, "Vzz_axis": "along c (towards a neighbouring Si)", "isotope": "61Ni", "quadrupole_coupling_size_MHz": 8.76, "highest_NQR_line_MHz": 4.79}, "Ni3": {"Vzz_1e21_V_per_m2": 1.99, "asymmetry": 0.81, "Vzz_axis": "along a", "isotope": "61Ni", "quadrupole_coupling_size_MHz": 7.8, "highest_NQR_line_MHz": 4.3}, "Si1": {"Vzz_1e21_V_per_m2": -2.56, "asymmetry": 0.01}, "Si2": {"Vzz_1e21_V_per_m2": -3.36, "asymmetry": 0.87}, "Si3": {"Vzz_1e21_V_per_m2": 3.78, "asymmetry": 0.81}, "Si4": {"Vzz_1e21_V_per_m2": -3.37, "asymmetry": 0.33}, "Si5": {"Vzz_1e21_V_per_m2": 5.49, "asymmetry": 0.28}, "Si6": {"Vzz_1e21_V_per_m2": 2.23, "asymmetry": 0.06}, "Si7": {"Vzz_1e21_V_per_m2": 2.36, "asymmetry": 0.0}}}, "structure": {"cell": {"a": 4.244, "b": 4.074, "c": 26.71}, "sites": [["Sr", "2a", 0, 0, 0], ["Sr", "2a", 0, 0, 0.3652], ["Sr", "2b", 0.5, 0, 0.6817], ["Ni", "2a", 0, 0, 0.132], ["Ni", "2b", 0.5, 0, 0.5467], ["Ni", "2b", 0.5, 0, 0.8145], ["Si", "2a", 0, 0, 0.2191], ["Si", "2a", 0, 0, 0.5904], ["Si", "2a", 0, 0, 0.7749], ["Si", "2b", 0.5, 0, 0.0899], ["Si", "2b", 0.5, 0, 0.2744], ["Si", "2b", 0.5, 0, 0.4581], ["Si", "2b", 0.5, 0, 0.9056]], "relaxed_in": "r²SCAN", "starting_structure": "a calculated one, made by putting other elements into a structure from the Materials Project or the Crystallography Open Database and relaxing it with the learned potential PET-OMat"}, "ground_state": {"method": "r²SCAN", "program": "our DFT code", "energy_above_hull_meV_per_atom": 41, "magnetic_order": "none"}, "notes_on_the_results": {"notes": ["At Ni2, a coarser mesh of k-points changes the gradient by 6%.", "At Ni3, a coarser mesh of k-points changes the gradient by 9%.", "By Löwdin's projections, Ni1's d orbitals hold 8.87 electrons, and dxy + dx²−y² − (dxz + dyz)/2 − dz² is +0.03, with z along the axis of Vzz; Ni2's d orbitals hold 8.87 electrons, and dxy + dx²−y² − (dxz + dyz)/2 − dz² is −0.04, with z along the axis of Vzz; Ni3's d orbitals hold 8.88 electrons, and dxy + dx²−y² − (dxz + dyz)/2 − dz² is +0.05, with z along the axis of Vzz. These counts move charge from anions to cations, so they compare only between sites with like neighbours, and to about 0.03 electron. A positive imbalance makes Vzz more positive, but uneven p orbitals, which aren't counted, often outweigh it.", "The gradient at Ni1, Ni2 and Ni3 is less sure than the known error says. In our repeats of gradients over 0.3 × 10²¹ V/m² that passed our other checks, our DFT code's and VASP's sizes differed by over a quarter at 17 of 48 sites of Ni and 12 of 44 of Ir, against 4% of all others.", "At Sr1, Sr2, Sr3, Si1, Si2, Si3, Si4, Si5, Si6 and Si7, a coarser mesh of k-points may change the gradient by up to a quarter, or by 0.04 × 10²¹ V/m² where it is small.", "Where the asymmetry is near 1, Vzz's sign and axis say little."]}, "run_times": {"this_property": ["Our DFT code, r²SCAN single point with electric field gradients, 2 runs (13 atoms): 19 s (480 k-points) and 28 s (960 k-points) on 16 vCPUs (AMD EPYC).", "Our DFT code, r²SCAN single point (13 atoms, 480 k-points): 21 s on 16 vCPUs (AMD EPYC).", "Together these used 18 vCPU-minutes."]}}